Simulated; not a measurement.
{"material": "amorphous W₄₀Ni₂₅P₂₅Si₁₀", "nominal_atomic_percent": {"Ni": 25.0, "P": 25.0, "Si": 10.0, "W": 40.0}, "how_its_cells_were_made": "The learned potential PET-MAD-S 1.6 cooled 6 melts of about 100 atoms (starting temperature 2200 to 2500 K) at 24 to 28 K/ps, with its pressure corrected to DFT's, to 45% of their starting temperature, and then to 300 K in a few ps. VASP, in r²SCAN at one k-point, without spin, then relaxed each glass's atoms and volume at 0 K. So fast a quench leaves more disorder than a real glass has, and the composition may really crystallise or unmix.", "cell": "Number 2 of 6. One cell's values scatter about the glass's.", "atoms_in_the_cell": {"Ni": 26, "P": 26, "Si": 10, "W": 41}, "structure": {"method": "A learned potential's quench, relaxed in r²SCAN by VASP.", "cubic_cell_side_angstrom": 11.223, "positions_angstrom": {"Ni": [[10.3, 11.17, 8.13], [6.17, 8.43, 4.06], [1.33, 1.03, 6.36], [3.68, 9.2, 0.42], [4.02, 6.05, 8.29], [1.76, 5.25, 7.28], [5.47, 7.54, 0.42], [10.75, 6.5, 10.62], [5.96, 5.53, 1.86], [6.8, 0.62, 8.6], [8.19, 8.08, 9.77], [10.66, 6.21, 8.07], [3.48, 7.14, 1.99], [8.08, 7.65, 0.96], [4.93, 2.08, 4.45], [1.08, 6.24, 1.63], [10.54, 2.28, 7.32], [9.59, 2.33, 11.11], [6.46, 0.65, 2.69], [2.5, 3.14, 5.4], [7.52, 0.31, 5.26], [8.21, 2.13, 1.86], [5.26, 0.54, 6.47], [9.58, 2.36, 3.91], [7.48, 4.01, 0.36], [10.5, 6.84, 4.79]], "P": [[3.72, 0.24, 8.0], [9.94, 7.86, 6.77], [6.96, 9.97, 9.66], [9.89, 8.54, 11.17], [4.47, 8.21, 9.78], [6.38, 9.75, 5.8], [9.58, 4.57, 0.06], [5.1, 6.61, 3.53], [7.41, 7.08, 8.01], [7.02, 3.16, 9.41], [3.75, 7.84, 6.93], [9.82, 4.3, 7.56], [0.63, 10.2, 6.95], [1.47, 7.92, 2.88], [0.0, 10.41, 1.86], [3.67, 3.96, 7.28], [3.75, 4.0, 3.7], [2.92, 0.88, 4.86], [6.04, 2.57, 6.29], [7.86, 8.89, 2.68], [10.76, 1.62, 9.46], [7.02, 6.18, 11.11], [8.52, 0.96, 7.29], [1.46, 5.96, 5.07], [8.64, 0.3, 0.57], [1.23, 4.93, 11.22]], "Si": [[7.8, 4.26, 2.57], [1.37, 6.82, 9.06], [1.48, 2.96, 7.52], [10.46, 2.47, 1.96], [0.12, 2.64, 5.26], [4.83, 8.9, 2.33], [4.57, 0.15, 1.49], [7.3, 2.23, 3.96], [9.76, 4.62, 4.38], [10.2, 5.59, 2.14]], "W": [[2.52, 10.1, 2.85], [10.87, 10.87, 10.7], [9.12, 10.93, 3.05], [2.94, 10.08, 6.22], [8.37, 3.03, 6.06], [6.5, 1.59, 11.12], [1.26, 7.84, 6.68], [6.18, 4.69, 7.53], [1.15, 8.56, 0.4], [3.22, 4.49, 1.38], [8.67, 8.89, 5.0], [4.85, 2.37, 8.62], [2.73, 4.06, 9.54], [6.67, 10.05, 0.84], [0.66, 0.92, 3.41], [5.17, 4.73, 10.5], [1.95, 1.24, 9.35], [4.8, 10.7, 4.07], [2.99, 1.88, 2.65], [4.69, 11.05, 10.19], [3.9, 5.6, 5.55], [3.22, 7.95, 4.51], [10.09, 0.18, 5.47], [10.28, 8.17, 2.45], [8.24, 5.24, 9.27], [1.21, 2.54, 0.56], [0.84, 3.98, 3.26], [6.03, 7.08, 6.14], [3.1, 6.56, 10.81], [0.32, 9.37, 4.58], [6.19, 4.55, 4.56], [2.29, 9.51, 9.34], [8.5, 5.8, 6.25], [10.82, 8.83, 8.94], [11.13, 3.94, 9.5], [8.06, 6.52, 3.57], [5.52, 3.03, 2.08], [2.09, 0.02, 0.48], [5.23, 9.46, 7.93], [8.28, 9.71, 7.54], [3.89, 2.2, 0.02]]}}, "density": {"method": "The volume that VASP's r²SCAN gave after the learned potential's quench.", "known_error": "Against 31 measured amorphous metals it was 3% high on average, and its root-mean-square error in a change was 9%.", "g_per_cm3": 11.9}, "resistivity": {"method": "Calculated by the Kubo–Greenwood formula, in r²SCAN without spin, by our plane-wave PAW DFT code, at 500 eV on a shifted 3×3×3 mesh. The formula's delta function is broadened to a half-width of 0.1 eV at 1/e of its height. The conductivity is averaged over the axes. The structure is VASP's relaxed one, with no thermal motion, so the temperature enters only by the Fermi function. Spin–orbit coupling, localisation beyond the cell, and a real sample's impurities, voids and surfaces are left out.", "known_error": "It narrowly missed our bar on 93 measured amorphous metals with under 40% of Mn, Fe and Co. It was about 10% low on average, and the root-mean-square error of the logarithm was 26% (32% among films), against 53% for one constant. By a split made afterwards, the 71 that are based on transition metals give 21% against 28%, with 83% of clearly different pairs in the right order, where our bar is 85%. All ten that measure over 300 µΩ cm came out at 0.4 to 0.7 of that. Only one of the 93 held nitrogen, and none was a boride or phosphide of an early transition metal.", "cautions": ["Some of these results are doubtful; see the notes after them."], "at_300_k_microohm_cm": 215.0, "at_other_broadenings_microohm_cm": {"0.05 eV": 231.0, "0.2 eV": 201.0, "0.4 eV": 193.0}, "notes_on_the_results": {"cautions": ["In this cell, the program found no broadening at which the conductivity is level at 300 K.", "The ten checked alloys that were calculated at over 200 µΩ cm came out at 0.5 to 1.4 of their measured values, and mostly too low."]}}, "density_of_states": {"method": "Our sums over the same levels, in r²SCAN without spin, by our plane-wave PAW DFT code, each broadened by exp(−x²/s²) with s = 0.15 eV, and counting both spins.", "known_error": "It wasn't checked against measurements. A measured Sommerfeld coefficient is larger than the bare one, by the electrons' coupling to vibrations and spins.", "at_the_fermi_level_per_ev_and_atom": 0.48}, "run_times": ["r²SCAN ground state and Kubo–Greenwood sums in our DFT code (103 atoms): 190 s on 16 vCPUs (AMD EPYC)."]}